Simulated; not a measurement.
{"material": "amorphous Si₆₄B₃₆ oxynitride with 64% N", "nominal_atomic_percent": {"B": 15.13, "N": 37.1, "O": 20.87, "Si": 26.9}, "how_its_cells_were_made": "The learned potential PET-MAD-S 1.6 cooled 6 melts of about 100 atoms (starting temperature 3900 to 4300 K) at 110 to 120 K/ps, with its pressure corrected to DFT's, to 45% of their starting temperature, and then to 300 K in a few ps. VASP, in r²SCAN+rVV10 without spin, then relaxed each glass's atoms and volume at 0 K. Springs kept the hot anions from pairing. So fast a quench leaves more disorder than a real glass has, and the composition may really crystallise or unmix.", "cell": "Number 5 of 6. One cell's values scatter about the glass's.", "atoms_in_the_cell": {"B": 15, "N": 37, "O": 21, "Si": 27}, "structure": {"method": "A learned potential's quench, last relaxed in r²SCAN+rVV10 by our DFT code.", "cubic_cell_side_angstrom": 10.478, "positions_angstrom": {"B": [[1.29, 1.65, 8.42], [0.36, 4.19, 4.36], [10.33, 5.86, 2.46], [4.42, 3.73, 6.44], [1.34, 8.32, 4.77], [5.62, 7.31, 6.61], [9.08, 3.65, 2.74], [9.26, 7.46, 4.09], [0.03, 6.54, 8.08], [3.05, 9.97, 8.89], [6.62, 0.87, 8.98], [9.39, 7.75, 8.99], [8.62, 0.56, 5.83], [3.95, 5.69, 7.42], [7.12, 9.22, 6.03]], "N": [[5.25, 6.31, 7.57], [1.44, 4.75, 10.45], [3.22, 5.81, 8.62], [10.37, 8.4, 4.43], [5.58, 7.58, 10.0], [6.59, 9.38, 4.67], [6.75, 8.14, 6.93], [7.52, 1.72, 8.22], [2.6, 7.5, 10.46], [7.88, 1.78, 5.55], [7.66, 5.86, 0.62], [9.54, 3.21, 7.0], [9.26, 3.43, 9.92], [7.88, 3.28, 2.05], [0.03, 6.93, 9.51], [1.0, 6.71, 1.85], [4.94, 5.14, 0.91], [5.89, 3.68, 6.69], [8.12, 7.27, 4.98], [3.65, 4.99, 6.17], [5.18, 1.12, 9.02], [3.6, 5.73, 3.34], [9.65, 3.42, 4.03], [6.83, 10.44, 10.14], [1.51, 3.17, 8.22], [9.99, 0.79, 5.46], [5.61, 2.4, 0.93], [9.57, 7.52, 7.55], [9.82, 4.52, 1.69], [0.66, 5.3, 3.63], [2.22, 7.2, 4.72], [5.08, 7.24, 5.29], [2.49, 0.8, 8.39], [9.14, 6.74, 2.83], [6.26, 6.69, 2.91], [6.23, 4.54, 9.36], [3.71, 3.22, 9.54]], "O": [[1.01, 9.89, 0.8], [7.43, 8.43, 1.38], [5.58, 3.97, 3.23], [1.06, 3.73, 5.48], [4.97, 10.44, 1.6], [8.15, 9.96, 6.49], [0.16, 0.44, 3.0], [4.2, 0.05, 4.12], [8.31, 8.34, 9.5], [3.48, 8.78, 8.28], [0.61, 5.53, 7.41], [3.76, 2.62, 6.86], [7.79, 5.63, 7.27], [1.75, 9.66, 4.9], [6.26, 1.45, 3.46], [3.29, 9.98, 10.26], [5.63, 0.97, 6.11], [2.61, 1.05, 2.23], [10.44, 1.31, 8.64], [0.69, 2.15, 0.94], [3.01, 8.96, 2.26]], "Si": [[0.59, 3.95, 7.03], [6.32, 2.73, 2.49], [8.35, 4.29, 0.67], [3.7, 10.39, 2.62], [2.38, 8.99, 0.75], [6.38, 4.98, 7.71], [1.08, 0.78, 1.72], [3.81, 1.94, 8.36], [0.24, 3.63, 0.45], [6.09, 5.96, 10.39], [8.16, 7.14, 6.69], [9.15, 2.38, 8.49], [6.68, 2.11, 6.68], [3.67, 6.3, 4.97], [6.98, 8.75, 10.33], [7.72, 6.93, 1.96], [5.07, 5.41, 2.6], [9.41, 2.46, 5.42], [6.44, 7.65, 4.33], [1.96, 6.29, 3.23], [5.45, 0.79, 0.31], [5.72, 0.37, 4.57], [2.46, 4.3, 9.17], [3.87, 7.42, 9.28], [5.08, 3.7, 10.42], [1.24, 6.48, 0.2], [0.24, 10.13, 4.44]]}}, "density": {"method": "The volume that VASP's r²SCAN+rVV10 gave after the learned potential's quench.", "known_error": "It was 4% from the measured density (root mean square) in 45 oxide glasses and dense films.", "g_per_cm3": 2.56}, "thermal_conductivity": {"method": "Calculated by the harmonic theory of Allen and Feldman, in r²SCAN+rVV10 without spin, by our plane-wave PAW DFT code. That relaxed the cell's atoms again at its volume, to 0.003 eV/Å, and found its force constants by perturbation theory, at 500 eV and Γ. They were interpolated to 4×4×4 wavevectors, with the long-ranged forces of the Born charges. A mode's diffusivity sums its couplings to the others by the heat flux, and we gave that sum's delta function a Gaussian's standard deviation of 2 meV, which is four spacings of the lower half of the modes. The modes have Bose–Einstein statistics, and the structure is frozen at every temperature. Anharmonicity, the long free paths of sound waves, any electrons' heat and a film's interfaces are left out.", "known_error": "It usually reads low, and it failed its check on films. For about 55 bulk oxide glasses at room temperature, it gave a median 0.8 of the measured value, and 0.65 to 1.1 for eight in ten. About a quarter of those were measured as diffusivities, which we multiplied by our own heat capacities. For 19 oxide and nitride films the median was 0.8 too, but that range was 0.5 to 1.6, and it predicted the changes between one laboratory's films no better than assuming none. In–Zn and In–Ga–Zn oxides read 0.45 to 0.75, and no oxide of Hf or Zr could be checked. Other temperatures are nearly unchecked, and the cold values can be much lower still, as Si₃N₄'s was at 100 K.", "at_300_k_w_per_m_k": 1.09, "along_x_y_and_z_at_300_k_w_per_m_k": [1.14, 1.14, 0.977], "by_temperature_w_per_m_k": {"100 K": 0.41, "150 K": 0.645, "200 K": 0.832, "250 K": 0.976, "300 K": 1.09, "400 K": 1.24, "500 K": 1.34, "600 K": 1.41}}, "dielectric_response": {"method": "Perturbation theory in r²SCAN+rVV10 by our DFT code, on a shifted 2×2×2 mesh, with the ions' part from the harmonic modes at Γ. One soft mode can dominate that part in a cell.", "known_error": "These weren't themselves checked against measurements. In 356 oxide cells both constants were a median 2% above those of a method in VASP, whose static constant erred by about 25% against measured oxides. That one was 1.6 to 1.8 times too high for five of nine films with much La or Zr, and only 0.4 to 0.6 of the four highest measured constants, those of Nb₂O₅, SrTa₂O₆, LaLuO₃ and a bismuth borate.", "electronic_dielectric_constant": 3.2, "static_dielectric_constant": 6.04, "mean_born_charges_e": {"B": 2.03, "N": -2.18, "O": -1.8, "Si": 3.25}}, "run_times": ["r²SCAN+rVV10 relaxation, perturbation theory with a field and Allen–Feldman sums in our DFT code (100 atoms): 369 s on 16 vCPUs (AMD EPYC)."]}